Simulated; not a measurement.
{"formula": "Ba5Sb4", "space_group": "Cmce", "property": "point defect", "of": {"defect": "Ba vacancy", "site": ["Ba", "4a", 0, 0, 0]}, "method": {"name": "r²SCAN+rVV10 supercell at one k-point, searched from several starting structures in PBEsol, corrected for its size, and set against HSE06's band edges", "program": "VASP 6.6.1, with our DFT code for the band edges and the permittivity, and pydefect 0.10.1 for the correction"}, "notes": ["Charges from +2 to −4 were calculated, in a supercell of 54 atoms whose images lie 12.8 Å apart. There, at one mean-value k-point, away from Γ, VASP relaxed 14 defect structures with PBEsol, and then, with r²SCAN+rVV10, the best at each charge that the defect held. A relaxation stops, often at its first step in the second functional, once it is predicted to gain under 4 meV more in the first or 8 meV in the second, and that gain is counted. One that runs out of steps may have up to 50 meV left. The size correction (after Kumagai and Oba) uses a static permittivity of 18 to 20 by axis. Of two sites it is on the one that is lowest at a charge of 0, by 0.56 eV in PBEsol. Its other charges were started only there, and on another site its levels may differ."], "caution": "Some of these results are doubtful; see the notes after them.", "values": {"host_band_gap_eV": 0.73, "stable_charges": null, "transition_levels": null, "formation_energy_with_fermi_level_at_valence_band_top_eV": {"-3": null}, "formation_energy_with_fermi_level_in_mid_gap_eV": null, "growth_for_these_energies": {"favours_the_defect": "most", "chemical_potentials_from_elements_at_0_K_eV": {"Ba": -2.06}, "in_equilibrium_with": ["solid Ba₁₁Sb₁₀ from the Materials Project"]}, "opposite_growth": {"chemical_potentials_from_elements_at_0_K_eV": {"Ba": -1.15}, "in_equilibrium_with": ["solid Ba₃Sb₂ from our own calculations"], "adds_to_formation_energy_eV": 0.91}}, "structure": {"cell": {"a": 17.788, "b": 9.055, "c": 9.102}, "sites": [["Ba", "4a", 0, 0, 0], ["Ba", "16g", 0.1462, 0.1697, 0.3342], ["Sb", "8d", 0.1987, 0, 0], ["Sb", "8f", 0, 0.1129, 0.6127]], "relaxed_in": "r²SCAN+rVV10", "starting_structure": "a measured one from the Crystallography Open Database"}, "ground_state": {"method": "r²SCAN+rVV10", "program": "our DFT code", "energy_above_hull_meV_per_atom": 0, "magnetic_order": "none"}, "notes_on_the_results": {"notes": ["Aligned by the mean electrostatic potential, HSE06's valence-band top lies 0.17 eV below r²SCAN+rVV10's, and its conduction-band bottom 0.14 eV above r²SCAN+rVV10's, whose gap is 0.42 eV with the supercell's settings. These values leave out spin–orbit coupling, which narrows the ground state's gap by 0.02 eV. Unless it is said below, a deep level stays put while those edges move, so its depth changes by that edge's shift.", "It isn't known whether the defect can turn positive.", "At a charge of −2, its 6 nearest Sb (at first 3.54 to 3.67 Å away) move about 0.1 Å outwards, and its 8 nearest Ba (at first 4.24 to 4.29 Å away) move about 0.2 Å inwards. At a charge of −4, its 6 nearest Sb (at first 3.54 to 3.67 Å away) move about 0.1 Å outwards, and its 8 nearest Ba (at first 4.24 to 4.29 Å away) move about 0.15 Å inwards.", "These further numbers aren't settled. A state at a charge of −3 isn't counted, since a carrier might trap itself more deeply. If it is counted, then by r²SCAN+rVV10's own states, at −2, −3 and −4, (−2/−3) lies 0.09 eV below the conduction-band bottom, and (−3/−4) lies 0.06 eV below the conduction-band bottom. With a calculated band mass of 0.55 free-electron masses, a hydrogen-like model would bind the hole at a charge of −1 by roughly 0.087 eV.", "At a charge of −4, but for the move of the conduction-band bottom to HSE06's, electrons are bound hardly more deeply than in the perfect crystal, if at all, and may lie on the host. So that charge isn't counted. Two or more of the vacancy's holes can bond the anions around it in many ways, and the search began from few of those. In our tests on cations' vacancies a wider one lowered some states by over 1 eV, and changed the stable charges of 25 of 38, mostly by adding a positive one low in the gap. So at the charges that hold that many holes the energy may be too high, and a stable charge or a level may be missing or wrong. Whether a charge more positive than −3 is stable isn't known, since that turns on an energy that this method can't give. Whether a charge more negative than −3 is stable isn't known, since that turns on an energy that this method can't give.", "These numbers aren't settled, and are only for information. The charges that came out stable are 0, −1, −2 and −4. With the Fermi level at the valence-band top, the formation energy came out at 1.38 eV or less at a charge of 0, 1.40 eV or less at −1, 1.49 eV at −2, 2.56 eV or less at −3 and 2.81 eV at −4. A bound isn't a run's energy, but that of the next charge with a weakly bound carrier added. Counted from the valence-band top, the runs put the level (−2/−4) at 0.66 eV. In mid-gap the formation energy came out at 0.76 eV.", "The remaining notes are on the crystal's structure and ground state.", "In r²SCAN+rVV10, a gap as narrow as this crystal's is often half the real one, or less."], "on_the_method": {"known_error": "This sort of defect wasn't checked systematically, but donors' levels deeper than 0.1 eV were 0.4 eV from measured ones on average, and anion vacancies' 0.6 eV; formation energies were 0.5 eV off for Schottky and Frenkel pairs, nearly all in halides, and a like calculation of neutral oxygen vacancies was 0.8 eV off."}}, "run_times": {"this_property": ["Our DFT code, r²SCAN single point, 2 runs (18 atoms): 23 s (3×3×3 k-mesh) and 34 s (72 k-points) on 4 vCPUs (Intel Xeon).", "Our DFT code, r²SCAN single point with band energies, 2 runs (18 atoms, 36 k-points): 17 s (bands at 52 k-points) and 17 s (bands at 46 k-points) on 16 vCPUs (AMD EPYC).", "Our DFT code, r²SCAN single point with band energies, 2 runs (18 atoms, 36 k-points): 26 s (bands at 7 k-points) and 2.1 min (bands at 33 k-points) on 4 vCPUs (Intel Xeon).", "Our DFT code, HSE06 single point with band energies (18 atoms, 3×3×3 k-mesh, bands at 5 k-points): 6.2 min on 32 vCPUs (AMD EPYC).", "Our DFT code, r²SCAN single point with band energies (18 atoms, 36 k-points, bands at 4 k-points): 33 s on 4 vCPUs (AMD EPYC).", "Our DFT code, r²SCAN DFPT Γ-point phonons, permittivity and Born charges with their ground state (18 atoms, 36 k-points, further k-points of its own for the field's response): 2.6 min on 16 vCPUs (AMD EPYC).", "pydefect, finite-size charge corrections, 14 runs: 2 to 3 s each on 4 vCPUs, summing to 30 s.", "Its runs, timed or not, include those on the perfect crystal, and any on an element, but not those behind its hull of competing phases."]}}